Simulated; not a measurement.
{"formula": "SrTe", "space_group": "Fm-3m", "property": "relaxed structure and ground state", "method": {"name": "r²SCAN+D4", "program": "dft", "in_general": "The crystal is relaxed with density functional theory in a plane-wave PAW code, using r²SCAN+D4, with spin. That is r²SCAN, a meta-GGA functional, with the D4 correction for dispersion forces. DFT starts from a learned potential's guess (PET-MAD or PET-OMat) where that lies near the starting structure, and from the starting structure too where the guess goes far. A few collinear magnetic orders are tried wherever a moment survives, and the relaxation keeps the starting symmetry unless such an order lowers it. All this is at 0 K, for perfectly ordered crystals, without zero-point energy, spin–orbit coupling or a Hubbard U. D4 adds an attraction between pairs of atoms, whose strength goes by their elements, their numbers of neighbours and their estimated charges, and a term for triples. For many elements the pairs' strength can change abruptly with the number of neighbours, which put steps of up to 40 meV per atom in the energies of their measured crystals as we scaled the cells. Such steps turned up with Be, Na, Mg, K, Ca, Cr, Mn, Fe, Co, Ni, Rb, Sr, Tc, Ru, Pd, In, Sn, Cs, Ba, Eu, Re, Os, Tl and Pb, though seldom with some of them. Smaller ones, of up to about 7 meV per atom, also turned up with some of the other elements, most often Mo and W.", "caveats": ["Spin–orbit coupling, which is left out, may narrow this gap. In our tests on 257 tellurides, pooled over methods from PBE and r²SCAN to hybrids and G₀W₀, it took 0.2 eV off the gap in the median, and up to 0.6."]}, "notes": ["The dispersion term of r²SCAN+D4 can change abruptly with an atom's number of neighbours. As we scaled measured crystals' cells, this put steps of up to 14 meV per atom in the energies of some with Sr. We didn't check this crystal or its elements' references for such a step. One could make its cell and energy wrong."], "structure": {"cell": {"a": 6.68}, "sites": [["Sr", "4a", 0, 0, 0], ["Te", "4b", 0.5, 0.5, 0.5]], "relaxed_in": "r²SCAN+D4", "starting_structure": "a calculated one from the Materials Project", "before_relaxation": {"space_group": "Fm-3m", "cell": {"a": 6.712}, "sites": [["Sr", "4a", 0, 0, 0], ["Te", "4b", 0.5, 0.5, 0.5]]}}, "values": {"volume_Å3_per_atom": 37.26, "density_g_per_cm3": 4.8, "formation_energy_eV_per_atom": -2.045, "band_gap_eV": 2.14, "least_direct_gap_eV": 2.89, "magnetic_order": "none"}, "notes_on_the_results": {"notes": ["Relaxed SrTe: space group Fm-3m, 2 atoms in the primitive cell, 37.26 Å³ per atom, 4.80 g/cm³", "Neighbours: Sr has 6 Te at 3.34 Å [SrTe₆ octahedron]. Te has 6 Sr at 3.34 Å.", "Formation energy: −2.045 eV per atom, from fcc Sr (space group Fm-3m, ferromagnetic in r²SCAN+D4, unlike the real metal; the moments lower it by about 8 meV per atom) and trigonal Te (space group P3_121).", "Magnetism: no moments survive from a start with parallel spins.", "Band gap (r²SCAN+D4): 2.14 eV, indirect, from Γ to X. The least direct gap is 2.89 eV, at X. Spin–orbit coupling, which is left out, may narrow this gap. In our tests on 257 tellurides, pooled over methods from PBE and r²SCAN to hybrids and G₀W₀, it took 0.2 eV off the gap in the median, and up to 0.6."]}, "run_times": {"this_calculation": ["r²SCAN+D4 single point (2 atoms, 5×5×5 k-mesh, spin-polarised): 6 s on 4 vCPUs (Intel Xeon).", "r²SCAN+D4 relaxation, 2 runs (2 atoms): 4 s (5×5×5 k-mesh, 4 steps) and 4 s (8×8×8 k-mesh, 3 steps) on 4 vCPUs.", "r²SCAN+D4 single point with band energies, 3 runs (2 atoms, 5×5×5 k-mesh): from 2 s (bands at 12 k-points) to 3 s (bands at 47 k-points) on 4 vCPUs, summing to 7 s.", "Together these used 84 vCPU-seconds."]}}